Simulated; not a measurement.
{"formula": "La4CoPt3", "space_group": "Pmm2", "property": "magnetic moments under pressure", "method": {"name": "r²SCAN, from cells of slightly less and more volume with the shape and atoms relaxed, at 0 K", "program": "dft", "known_error": "In our tests of r²SCAN on three strongly magnetic metals, the net moment's fall with pressure was within 12% of the measured one in two of them, but three times too small in YFe₂, and in 29 crystals whose d ln m/d ln V was 1 or more, another meta-GGA found no magnetic order in half, and typically differed by a factor of two in the rest."}, "notes": ["The values leave out spin–orbit coupling.", "The remaining notes are on the crystal's structure and ground state.", "r²SCAN puts the magnetic metals Cr, Fe and Co too low in energy beside many of their compounds, so one that has been made can seem unstable, most of all where that element is among its competing phases.", "r²SCAN can give a metal moments that are too large, or that the real one lacks, and can choose the wrong order."], "caution": "Some of these results are doubtful; see the notes after them.", "values": {"log_moment_slope_with_log_volume": 2.58, "hydrostatic_bulk_modulus_GPa": 74.5}, "structure": {"cell": {"a": 3.962, "b": 4.532, "c": 11.023}, "sites": [["La", "1a", 0, 0, 0], ["La", "1b", 0, 0.5, 0.2676], ["La", "1c", 0.5, 0, 0.5023], ["La", "1d", 0.5, 0.5, 0.7825], ["Pt", "1a", 0, 0, 0.7241], ["Pt", "1b", 0, 0.5, 0.5456], ["Pt", "1c", 0.5, 0, 0.2186], ["Co", "1d", 0.5, 0.5, 0.0489]], "relaxed_in": "r²SCAN", "starting_structure": "a guess, made by putting other elements into a known structure and scaling its cell"}, "ground_state": {"method": "r²SCAN", "program": "dft", "energy_above_hull_meV_per_atom": 75, "magnetic_order": "antiferromagnetic"}, "notes_on_the_results": {"notes": ["With 2% less and more volume (steps of 0.02 in ln V), and the shape and atoms relaxed, in the same magnetic order, the pressure changes by +1.56 and −1.43 GPa, which is a bulk modulus of 74.5 GPa. Each 1% of volume changes a by 0.38%, b by 0.19% and c by 0.43%.", "The integral of the spin density's size, which is 0.30 μB per atom, changes by −5.44% when squeezed and by +4.89% when stretched, so d ln m/d ln V is 2.58.", "Its elastic constants didn't settle whether the structure is mechanically stable, and these results are for it with its symmetry kept."]}, "run_times": {"this_property": ["r²SCAN relaxation in a fixed cell, 6 runs (32 atoms, 128 k-points, spin-polarised): from 4.7 min (1 step) to 15 min (4 steps) on 16 vCPUs, summing to 58 min."]}}